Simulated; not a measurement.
{"formula": "RbHgCl3", "space_group": "C2/m", "property": "Bader charges", "method": {"name": "r²SCAN+rVV10, with Bader's analysis of the density", "program": "our DFT code", "known_error": "In our tests on over 100 crystals, our DFT code's and VASP's mean charges of an element differed by 0.01 e in the median, and by about 0.3 e at most, in perchlorates, where our DFT code's match a calculation with all the electrons."}, "notes": ["A Bader charge is not an oxidation state: in a salt it's usually smaller, and in an alloy it also counts how the atoms share the space.", "Our own script averages the atoms' charges, and gives any maximum of the density on a bond between two like atoms of a non-metal or metalloid to those atoms.", "The values leave out spin–orbit coupling.", "The remaining notes are on the crystal's structure and ground state.", "The gap of a halide in r²SCAN+rVV10 is typically 25 to 35% too narrow, by our tests."], "caution": "The crystal's structure or ground state is in some doubt; see the notes after the results.", "structure": {"cell": {"a": 13.441, "b": 9.966, "c": 4.541, "beta": 92.19}, "sites": [["Rb", "4i", 0.2244, 0, 0.2305], ["Hg", "4g", 0, 0.3032, 0], ["Cl", "4i", 0.3965, 0, 0.7455], ["Cl", "8j", 0.1322, 0.2061, 0.7184]], "relaxed_in": "r²SCAN+rVV10", "starting_structure": "a calculated one from the Alexandria database"}, "values": {"mean_charges_e": {"Rb": 0.87, "Hg": 0.89, "Cl": -0.59}, "mean_basin_volumes_Å3": {"Rb": 26.9, "Hg": 23.8, "Cl": 32.0}}, "ground_state": {"method": "r²SCAN+rVV10", "program": "our DFT code", "energy_above_hull_meV_per_atom": 43, "magnetic_order": "none"}, "notes_on_the_results": {"notes": ["The basins leave out 3% of the cell, where the density is under 0.001 electrons per bohr³.", "The remaining notes are on the crystal's structure and ground state.", "The crystal lies 43 meV per atom above another structure of this formula, one built by analogy with a form of RbCdCl₃, in space group Pnma."]}, "run_times": {"this_property": ["Our DFT code, r²SCAN+rVV10 single point with Bader charges (10 atoms, 120 k-points): 37 s on 4 vCPUs (Intel Xeon)."]}}